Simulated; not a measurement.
{"formula": "Hf2Te3", "space_group": "C2/m", "property": "optical response and colour of a metal", "method": {"name": "r²SCAN+rVV10", "program": "dft", "known_error": "In our tests on 21 metals, its reflectance near 633 nm missed the measured one by 4 percentage points in the median, but by 19 to 28 in copper, TiN and AuAl₂, and in an earlier test by 38 in VN."}, "notes": ["The spectrum is that of independent particles, without local fields or spin–orbit coupling. The free electrons' damping isn't calculated, but taken as 0.1 eV. The transitions between bands are smeared by 0.1 eV, and their lifetimes, which would smooth peaks and dips, are left out.", "A reflectance is a flat surface's at normal incidence, and the colour is that of its mirror reflection in daylight. They and ε are means over polarisations. The film is free-standing and has that mean ε, and the sunlight is AM1.5G. The sphere is far smaller than the wavelength, and a value for a range is a mean over photon energy.", "The lowest plasmon is taken as the first energy at which ε₁ rises through zero with an ε₂ under 2, or under 5 if that zero is sharp. The strongest peak of energy loss can lie far higher. Over 8 eV ε₁ often grazes zero, so the plasmon can be many eV wide, and another zero could have counted. Its energy hasn't been tested against measurement."], "structure": {"cell": {"a": 14.911, "b": 4.023, "c": 10.813, "beta": 122.13}, "sites": [["Hf", "4i", 0.1489, 0, 0.3566], ["Hf", "4i", 0.2494, 0, 0.1474], ["Te", "4i", 0.1023, 0, 0.8319], ["Te", "4i", 0.37, 0, 0.4663], ["Te", "4i", 0.3836, 0, 0.8483]], "relaxed_in": "r²SCAN+rVV10", "starting_structure": "a calculated one from the Alexandria database"}, "values": {"unscreened_plasma_energy_of_free_electrons_eV": 1.33, "least_unscreened_plasma_energy_over_polarisations_eV": 1.03, "polarisation_of_plasmon_and_onset": "in the direction in which the crystal conducts best", "lowest_plasmon_eV": 17.88, "interband_onset_eV": null, "reflectance_percent": {"450 nm": 36, "550 nm": 37, "633 nm": 39, "650 nm": 39}, "permittivity_at_633_nm": {"ε1": 5.8, "ε2": 11}, "interband_ε2": {"0.5 eV": 47, "0.75 eV": 31, "1 eV": 19, "1.25 eV": 13, "1.5 eV": 10, "2 eV": 11, "3 eV": 8.5, "5 eV": 8.7}, "colour_CIELAB": {"L*": 68, "a*": 1, "b*": 3, "C*": 3}, "sunlight_absorbed_by_an_opaque_piece_percent": 57, "daylight_through_a_10_nm_film_percent": 39, "width_of_hyperbolic_range_eV": 0.0, "absorption_of_a_small_sphere_in_water_um2_per_um3": {"400 to 700 nm": 15, "700 to 1350 nm": 7.3}, "mean_interband_ε2_from_800_to_2500_nm": 22}, "ground_state": {"method": "r²SCAN+rVV10", "program": "dft", "energy_above_hull_meV_per_atom": 48, "magnetic_order": "none"}, "notes_on_the_results": {"notes": ["The free electrons' plasma energy is 1.33 eV (1.5 along b, 1.4 at 19° from c and 1.0 at 13° from a). The plasmon is given for light polarised in the direction in which the crystal conducts best. That polarisation's ε₁ first rises through zero at 1.38 eV, but with an ε₂ of 13 that is too damped to count as a plasmon. The lowest zero that is sharp, or has little loss, is the plasmon at 17.88 eV.", "For light polarised in the direction in which the crystal conducts best, the ε₂ of the transitions between bands is already over 1 at 0.3 eV, the lowest energy that is looked at, so no onset is given. A clear window, in which it stays under 1 just above the plasmon, is looked for only where the plasmon lies under 5 eV.", "At 633 nm, depending on the polarisation, the reflectance runs from 37 to 41%, a contrast of 4 points.", "The absorption of a small sphere of it in water has no strong, clear peak between 0.5 and 5 eV, but rises to 39 μm² per μm³ by 5 eV. The sphere's plasmon needs ε₁ near −3.5 and a small ε₂.", "From 0.3 eV, the lowest energy that is looked at, to 1.43 eV, ε₁ is negative for one polarisation and positive for another, and that is the widest of several such stretches. But to count as hyperbolic it has to be larger in size than ε₂ in both, and no such range is 0.05 eV wide. Within that stretch it comes nearest at 1.08 eV, where ε is −7.3 + 22i at 3° from c and 9.0 + 7.8i nearly perpendicular to the bc plane.", "The remaining notes are on the crystal's structure and ground state.", "Another structure of this formula, one from the Materials Project in space group R-3, lies 37 meV per atom below the crystal."]}, "run_times": {"this_property": ["r²SCAN+rVV10 single point with independent-particle optics (10 atoms, 216 k-points, 108-point k-mesh for the optics, 197 bands, k·p interpolation between the k-points): 80 s on 16 vCPUs (Intel Xeon)."]}}